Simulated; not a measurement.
{"formula": "BaIn2Sn2", "space_group": "I4/mmm", "property": "plasma frequency and Fermi velocity", "method": {"name": "r²SCAN", "program": "The DFT code and BoltzTraP2 26.3.1", "known_error": "In our tests on 28 metals, its plasma frequencies missed the measured ones by 13% in the median and were mostly too high, most of all in the magnets Fe and FeSn, at 1.7 and 2.6 times the measured."}, "notes": ["BoltzTraP2 interpolated the bands from 1183 irreducible k-points. The sums over the Fermi surface are at 300 K, without spin–orbit coupling. The plasma frequency is Drude's, unscreened. All electrons are taken to have one mean free path λ, which isn't calculated. Correlations that make electrons heavier are left out.", "The remaining notes are on the crystal's structure and ground state.", "Another structure of this formula, one from OQMD in space group I4/mmm too but with its atoms arranged differently, lies 61 meV per atom below the crystal.", "r²SCAN puts grey tin, the reference for Sn, about 0.1 eV per atom too far below white tin, the metal (against the real difference in Mehl et al., arXiv:2010.07168). So a metal's formation energy can be about 0.1 eV too high for each Sn atom, as our fit to measured intermetallics also finds, with a wide scatter. That changes its energy above the hull only where elemental Sn is a competing phase."], "structure": {"cell": {"a": 5.102, "c": 24.508}, "sites": [["Ba", "4e", 0, 0, 0.1221], ["In", "4c", 0, 0.5, 0], ["In", "4e", 0, 0, 0.313], ["Sn", "4d", 0, 0.5, 0.25], ["Sn", "4e", 0, 0, 0.4284]], "relaxed_in": "r²SCAN", "starting_structure": "a calculated one from the Alexandria database"}, "values": {"plasma_frequency_eV": 3.9, "rms_fermi_velocity_1e5_m_per_s": 6.77, "resistivity_times_mean_free_path_1e-16_ohm_m2": 24.0, "lowest_plasma_frequency_eV": 2.23, "highest_plasma_frequency_eV": 4.51, "resistivity_times_mean_free_path_along_best_axis_1e-16_ohm_m2": 18.7, "resistivity_times_mean_free_path_along_worst_axis_1e-16_ohm_m2": 55.6}, "ground_state": {"method": "r²SCAN", "program": "dft", "energy_above_hull_meV_per_atom": 78, "magnetic_order": "none"}, "notes_on_the_results": {"notes": ["The plasma frequency is 4.51 eV in the ab plane and 2.23 along c, with a root mean square of 3.90. On their own k-mesh, these sums have 0.41 states per eV and atom at the Fermi level.", "The resistivity times λ is 18.7 × 10⁻¹⁶ Ω m² in the ab plane and 55.6 along c, with a harmonic mean of 24.0."]}, "run_times": {"this_property": ["r²SCAN single point with band energies (10 atoms, 144 k-points, bands at 30 k-points): 26 s on 4 vCPUs (Intel Xeon).", "r²SCAN single point with band energies, 8 runs (10 atoms, 144 k-points): from 10 s (bands at 72 k-points) to 54 s (bands at 1,183 k-points) on 16 vCPUs (Intel Xeon), summing to 3.9 min.", "BoltzTraP2, band interpolation and Boltzmann transport, 5 runs (10 atoms, 7 bands): from 2 s (30 irreducible k-points) to 10 s (1,183 irreducible k-points) on 4 vCPUs (AMD EPYC), summing to 24 s.", "Together these used 65 vCPU-minutes."]}}